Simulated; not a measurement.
{"formula": "Ba3Fe2IrO9", "space_group": "P-3m1", "property": "magnetic ground state among collinear orders", "method": {"name": "r²SCAN+U (U = 2.5 eV on Fe)", "program": "dft", "known_error": "On oxides and halides with a U in our tests, it told rightly whether a magnet has a net moment or is an antiferromagnet in 158 of 184, missed measured ordered moments by 0.3 μB on average, and gave an order to 10 of 11 that really have none. Its competing phases and elements may have used one too. Put on one zero, their energies agreed within 0.13 meV per atom in nine of ten, but about one magnetic run in fifty ended in another state."}, "notes": ["The moments are spins alone, and a site's is that within a sphere whose radius is about 0.4 of its atom's shortest bond. That holds only a third to three quarters of a 4d or 5d ion's spin.", "A label such as O2 counts that element's sites, in the structure's order.", "The values with spin–orbit coupling rest on a further run, with no atom moved and the spins started along c. All the others leave it out.", "The magnetic orders were compared without spin–orbit coupling, which is strong on Ir, and can change which is lowest."], "caution": "Some of these results are doubtful; see the notes after them.", "values": {"magnetic_order": "antiferromagnetic", "kind_of_order_is_decided_in_this_method": true, "net_moment_μB_per_formula_unit": 0.0, "site_moments_μB": {"Fe": [3.83, -3.83], "Ir": [1.16, -1.16], "O2": [0.24, -0.24]}, "with_spin_orbit": {"sizes_of_spin_moments_μB": {"Fe": 3.83, "Ir": 1.1, "O": {"from": 0.0, "to": 0.23}}}, "without_it_on_the_same_k_points": {"sizes_of_spin_moments_μB": {"Fe": 3.83, "Ir": 1.16, "O": {"from": 0.0, "to": 0.24}}}, "list_of_orders": [{"order": "the ground state's order (spins opposed in all of the Fe–Fe pairs at 3.90 Å and none of the Fe–Ir pairs at 4.12 Å)", "energy_meV_per_magnetic_atom": -157}, {"order": "spins opposed in all of the Fe–Fe pairs at 3.90 Å and half of the Fe–Ir pairs at 4.12 Å", "energy_meV_per_magnetic_atom": -154}, {"order": "spins opposed in all of the Fe–Fe pairs at 3.90 Å and all of the Fe–Ir pairs at 4.12 Å", "energy_meV_per_magnetic_atom": -139}, {"order": "Fe opposed to Ir (spins opposed in none of the Fe–Fe pairs at 3.90 Å and all of the Fe–Ir pairs at 4.12 Å)", "energy_meV_per_magnetic_atom": -5.3}, {"order": "parallel spins", "energy_meV_per_magnetic_atom": 0}]}, "structure": {"cell": {"a": 5.705, "c": 7.004}, "sites": [["Ba", "1a", 0, 0, 0], ["Ba", "2d", "1/3", "2/3", 0.3348], ["Fe", "2d", "1/3", "2/3", 0.8558], ["Ir", "1b", 0, 0, 0.5], ["O", "3e", 0.5, 0, 0], ["O", "6i", 0.1612, 0.8388, 0.6597]], "relaxed_in": "r²SCAN+U (U = 2.5 eV on Fe)", "starting_structure": "a calculated one from the Alexandria database"}, "ground_state": {"method": "r²SCAN+U", "program": "dft", "energy_above_hull_meV_per_atom": 9}, "notes_on_the_results": {"notes": ["By their coarse meshes of k-points, the list's energies can be several meV off.", "The crystal lies 9 meV per atom above another structure of this formula, one built by analogy with a form of Ba₃Fe₂TiO₉, in space group P6_3mc.", "Spins are opposed in all of the Fe–Fe pairs at 3.86 Å and in none of the Fe–Ir pairs at 4.13 Å. The spins form (001) layers 2.0 to 2.5 Å apart, three up and three down. The pairs that O bridges at over 140° are Fe–O–Fe at 3.86 Å (180°), all opposed; and Fe–O–Ir at 4.13 Å (176°), all parallel.", "This is the lowest state found from 13 collinear starts. The list's distances and energies, per Fe or Ir atom, are from rougher runs with fewer k-points, on the structure relaxed from parallel spins. With the two compared states relaxed and with the full k-points, this state lies 162 meV per Fe or Ir atom below parallel spins. The list leaves out further states, from −122 up.", "The crystal has moments on Ir, which has no U, and in our tests on such compounds the gap in r²SCAN+U was typically a third of HSE06's."]}}